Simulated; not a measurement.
{"material": "amorphous Al₀.₆La₀.₄O₁.₅ on GaN", "family": "amorphous insulators on GaN and silicon carbide", "design": {"channel": "GaN", "host": "Al", "guest": "La", "share": 0.4, "nitrogen": 0}, "what": "one cell of amorphous Al₀.₆La₀.₄O₁.₅", "formula": "Al25La17O63", "method": "Quenched from the melt with the learned potential PET-MAD, which also gave the vibrations, and relaxed with its cell in r²SCAN (our DFT code). The gap with vibrations is from one snapshot, so its difference from the gap at rest is noisy. A gap is at Γ. It passes over one filled level for every 20 anions, and up to as many empty ones that are spread over fewer than ten atoms. The optical permittivity is from r²SCAN in VASP.", "check_against_measurements": {"summary": "Barriers for holes were compared with 18 photoemission values from three groups, mostly of simple oxides on GaN. A change of insulator within one group's values was 0.63 eV off, against 1.03 eV for predicting no change, but among the metal oxides alone it was hardly better than predicting no change. Barriers for electrons failed the same check (1.6 eV off, no better than no change), and oxynitrides, the interface's own dipole and the other properties are unchecked.", "properties": {"barrier for holes": {"bar": "missed, with an error in a change of 0.63 eV, where 0.5 was allowed and predicting no change gives 1.03", "least_change_taken_as_resolved": "0.65 eV"}}, "failed": {"barrier for electrons": "an error in a change of 1.63 eV, against a bar of 0.50 and 1.60 for predicting no change"}}, "known_limit": "Against 12 measured cases on GaN and SiC, ten of this method's conduction edges were within about 0.8 eV, as often high as low. MgO's was about 3 eV too low, and that of an oxide of Al and Ti 1.5 eV too high. So a change in the barrier for electrons between insulators was no better than predicting none.", "caveats": ["By our own rule, a cell is partly crystallised if its cations' strongest Bragg peak is over half a perfect crystal's. Glassy ones have 0.15 to 0.4 of it, and some lie between.", "The hybrid's gaps of these glasses can miss those of real films by about 2 eV either way. Silica's is 9.9 eV against a measured 8.9 (Afanas'ev and Stesmans, 2000), and MgO's barriers on GaN are 2.3 eV for holes and 0.1 for electrons, against a measured 1.2 and 2.8 (Supardan and colleagues, 2019)."], "quench_ps": 14.7, "partly_crystallised": false, "density_g_cm3": 4.576, "optical_permittivity_zz": 3.335, "gap_ev": {"r2scan": 4.563, "hse06": 5.62, "dielectric_dependent_pbe0": 6.826, "dielectric_dependent_pbe0_with_vibrations": 6.528}, "cations": {"Al": {"anions_around": 4.16, "median_bond_angstrom": 1.765}, "La": {"anions_around": 7.353, "median_bond_angstrom": 2.544}}, "largest_force_left_ev_angstrom": 0.052, "structure_from_learned_potential": {"lattice_angstrom": [[11.368, 0.0, 0.0], [0.0, 11.368, 0.0], [0.0, 0.0, 11.368]], "sites_fractional": [["Al", 0.941, 0.3542, 0.8997], ["O", 0.3513, 0.5739, 0.0696], ["Al", 0.4053, 0.468, 0.475], ["La", 0.5009, 0.0236, 0.4181], ["Al", 0.9329, 0.7016, 0.6915], ["La", 0.9185, 0.5624, 0.4116], ["O", 0.3281, 0.6662, 0.3694], ["Al", 0.5857, 0.9894, 0.9234], ["La", 0.5333, 0.5275, 0.6978], ["O", 0.7804, 0.1663, 0.508], ["La", 0.2133, 0.5314, 0.2556], ["O", 0.9022, 0.7536, 0.8315], ["O", 0.5952, 0.8725, 0.8241], ["O", 0.7526, 0.4659, 0.3241], ["O", 0.2892, 0.7897, 0.9328], ["O", 0.1059, 0.887, 0.5748], ["O", 0.3628, 0.1184, 0.5569], ["Al", 0.3574, 0.8074, 0.321], ["O", 0.546, 0.5381, 0.4884], ["O", 0.2016, 0.4276, 0.9406], ["La", 0.6212, 0.2698, 0.8793], ["Al", 0.2659, 0.0151, 0.2001], ["O", 0.0094, 0.5915, 0.2171], ["Al", 0.0688, 0.1226, 0.7918], ["Al", 0.1246, 0.2991, 0.0299], ["O", 0.0312, 0.1862, 0.0985], ["La", 0.8838, 0.783, 0.2149], ["O", 0.2045, 0.0538, 0.8148], ["O", 0.1054, 0.4671, 0.4167], ["O", 0.3327, 0.3157, 0.7545], ["O", 0.653, 0.4901, 0.9423], ["O", 0.6307, 0.8949, 0.5656], ["La", 0.8261, 0.0422, 0.6727], ["O", 0.5753, 0.2195, 0.3336], ["Al", 0.3419, 0.2601, 0.6094], ["O", 0.6988, 0.0883, 0.8391], ["La", 0.0682, 0.8515, 0.9148], ["Al", 0.24, 0.5804, 0.9633], ["Al", 0.5021, 0.5245, 0.0104], ["O", 0.9408, 0.4559, 0.7883], ["O", 0.5609, 0.491, 0.1539], ["O", 0.4911, 0.8903, 0.0462], ["Al", 0.8805, 0.1352, 0.393], ["Al", 0.3089, 0.0869, 0.9234], ["O", 0.8192, 0.1706, 0.2548], ["Al", 0.3436, 0.8626, 0.0537], ["O", 0.0768, 0.6528, 0.6632], ["O", 0.7024, 0.3962, 0.6808], ["Al", 0.3223, 0.3378, 0.9029], ["O", 0.6314, 0.2285, 0.0989], ["O", 0.1829, 0.3241, 0.1856], ["O", 0.9325, 0.3871, 0.5548], ["O", 0.4637, 0.0913, 0.9048], ["La", 0.5866, 0.63, 0.3055], ["Al", 0.3827, 0.7182, 0.8361], ["O", 0.0156, 0.2286, 0.3796], ["O", 0.644, 0.0025, 0.2568], ["O", 0.2706, 0.2229, 0.9905], ["La", 0.1706, 0.0635, 0.5049], ["La", 0.4278, 0.2881, 0.1867], ["La", 0.6684, 0.3392, 0.4686], ["O", 0.0595, 0.2574, 0.8726], ["O", 0.1546, 0.0736, 0.2837], ["O", 0.2792, 0.8531, 0.1968], ["Al", 0.0627, 0.3361, 0.4842], ["Al", 0.602, 0.8877, 0.159], ["O", 0.4527, 0.3797, 0.965], ["O", 0.8701, 0.8253, 0.601], ["O", 0.9338, 0.9958, 0.4287], ["O", 0.3743, 0.4218, 0.3333], ["O", 0.3176, 0.5325, 0.5851], ["Al", 0.8471, 0.4524, 0.6684], ["O", 0.4119, 0.7749, 0.6945], ["Al", 0.7301, 0.7615, 0.551], ["Al", 0.9921, 0.5672, 0.0657], ["O", 0.1899, 0.2921, 0.5641], ["Al", 0.0904, 0.206, 0.2387], ["O", 0.4615, 0.3435, 0.5567], ["Al", 0.6687, 0.1504, 0.2288], ["O", 0.9595, 0.0252, 0.8499], ["O", 0.2634, 0.9978, 0.0427], ["O", 0.8424, 0.5991, 0.6162], ["La", 0.1573, 0.4664, 0.7107], ["O", 0.2886, 0.5955, 0.8149], ["O", 0.6432, 0.6968, 0.6681], ["La", 0.7544, 0.4207, 0.116], ["O", 0.3221, 0.9022, 0.437], ["O", 0.0137, 0.1286, 0.648], ["O", 0.5043, 0.8287, 0.2862], ["O", 0.9618, 0.8968, 0.0738], ["La", 0.859, 0.082, 0.0221], ["O", 0.5044, 0.6444, 0.8961], ["O", 0.7498, 0.7161, 0.4066], ["Al", 0.5583, 0.8274, 0.6861], ["O", 0.8144, 0.285, 0.9442], ["O", 0.0013, 0.7538, 0.3905], ["Al", 0.979, 0.8642, 0.4909], ["O", 0.8485, 0.6158, 0.0544], ["O", 0.6842, 0.7526, 0.1529], ["O", 0.1052, 0.645, 0.9976], ["La", 0.7146, 0.7149, 0.9341], ["O", 0.3901, 0.0915, 0.2451], ["O", 0.9938, 0.415, 0.034], ["La", 0.2449, 0.7342, 0.5593], ["O", 0.6959, 0.9532, 0.0333]]}, "structure_after_r2scan": {"lattice_angstrom": [[11.064, 0.15, 0.037], [0.15, 11.745, 0.071], [0.037, 0.071, 11.296]], "sites_fractional": [["Al", 0.9431, 0.3554, 0.908], ["O", 0.3396, 0.5692, 0.058], ["Al", 0.4133, 0.467, 0.4721], ["La", 0.5029, 0.0259, 0.4194], ["Al", 0.908, 0.6847, 0.6963], ["La", 0.9205, 0.5674, 0.4212], ["O", 0.329, 0.6728, 0.3612], ["Al", 0.6027, 0.0029, 0.9066], ["La", 0.5713, 0.5388, 0.6967], ["O", 0.7813, 0.1559, 0.5081], ["La", 0.2173, 0.5379, 0.2516], ["O", 0.8879, 0.7454, 0.8347], ["O", 0.6009, 0.8822, 0.8193], ["O", 0.7567, 0.4664, 0.3221], ["O", 0.279, 0.7988, 0.9334], ["O", 0.1021, 0.8874, 0.6046], ["O", 0.3696, 0.1209, 0.5608], ["Al", 0.3591, 0.8131, 0.3242], ["O", 0.5572, 0.5305, 0.4808], ["O", 0.1995, 0.4262, 0.9237], ["La", 0.6158, 0.2754, 0.8713], ["Al", 0.2656, 0.0141, 0.1988], ["O", 0.99, 0.6079, 0.2181], ["Al", 0.0717, 0.1249, 0.7954], ["Al", 0.1243, 0.2916, 0.0367], ["O", 0.032, 0.1843, 0.1068], ["La", 0.9034, 0.8125, 0.2409], ["O", 0.2185, 0.0704, 0.8024], ["O", 0.1016, 0.4567, 0.4026], ["O", 0.3575, 0.313, 0.7579], ["O", 0.6233, 0.4737, 0.8954], ["O", 0.625, 0.9148, 0.5656], ["La", 0.8295, 0.0385, 0.6729], ["O", 0.5768, 0.2157, 0.3364], ["Al", 0.3498, 0.26, 0.611], ["O", 0.7112, 0.0943, 0.8336], ["La", 0.0571, 0.8395, 0.9068], ["Al", 0.225, 0.5732, 0.9534], ["Al", 0.4928, 0.5263, 0.9938], ["O", 0.9497, 0.4453, 0.7885], ["O", 0.5829, 0.543, 0.1213], ["O", 0.4983, 0.8479, 0.059], ["Al", 0.8863, 0.1222, 0.3964], ["Al", 0.3146, 0.0902, 0.9208], ["O", 0.8275, 0.157, 0.2559], ["Al", 0.345, 0.8607, 0.0532], ["O", 0.0516, 0.6377, 0.6427], ["O", 0.7079, 0.3701, 0.6805], ["Al", 0.3254, 0.3352, 0.9048], ["O", 0.632, 0.2295, 0.1038], ["O", 0.1875, 0.315, 0.1909], ["O", 0.9342, 0.3881, 0.5518], ["O", 0.4723, 0.0928, 0.9044], ["La", 0.594, 0.635, 0.3028], ["Al", 0.3673, 0.7241, 0.8316], ["O", 0.0176, 0.2193, 0.389], ["O", 0.6498, 0.0037, 0.2593], ["O", 0.2722, 0.222, 0.9909], ["La", 0.1771, 0.0568, 0.523], ["La", 0.4192, 0.2771, 0.1901], ["La", 0.6741, 0.3341, 0.4666], ["O", 0.0555, 0.2491, 0.8848], ["O", 0.1538, 0.0688, 0.2899], ["O", 0.2787, 0.8592, 0.199], ["Al", 0.0648, 0.3321, 0.4805], ["Al", 0.607, 0.8921, 0.1646], ["O", 0.4462, 0.3759, 0.9888], ["O", 0.8629, 0.813, 0.6032], ["O", 0.935, 0.9802, 0.4321], ["O", 0.3848, 0.4342, 0.3232], ["O", 0.3157, 0.5346, 0.575], ["Al", 0.8489, 0.4357, 0.6736], ["O", 0.3964, 0.7943, 0.6965], ["Al", 0.7179, 0.7866, 0.5395], ["Al", 0.9767, 0.5652, 0.0693], ["O", 0.1942, 0.2951, 0.5673], ["Al", 0.0928, 0.2014, 0.2465], ["O", 0.4637, 0.3394, 0.5445], ["Al", 0.6718, 0.1476, 0.2305], ["O", 0.9682, 0.0228, 0.8514], ["O", 0.2761, 0.0008, 0.041], ["O", 0.8124, 0.5789, 0.6387], ["La", 0.1579, 0.4674, 0.7014], ["O", 0.2633, 0.6149, 0.8062], ["O", 0.6279, 0.7176, 0.646], ["La", 0.7491, 0.4164, 0.1171], ["O", 0.318, 0.9006, 0.4436], ["O", 0.0142, 0.1331, 0.6508], ["O", 0.5128, 0.8334, 0.2988], ["O", 0.9629, 0.8987, 0.0726], ["La", 0.8649, 0.0867, 0.0222], ["O", 0.4951, 0.6494, 0.8847], ["O", 0.7576, 0.7259, 0.4059], ["Al", 0.5458, 0.8419, 0.6852], ["O", 0.8118, 0.2905, 0.9488], ["O", 0.0301, 0.7518, 0.4101], ["Al", 0.9854, 0.8561, 0.5091], ["O", 0.8274, 0.5818, 0.0305], ["O", 0.7129, 0.7717, 0.1645], ["O", 0.0914, 0.6391, 0.999], ["La", 0.6967, 0.727, 0.9599], ["O", 0.3912, 0.0878, 0.2431], ["O", 0.9985, 0.4127, 0.0443], ["La", 0.2378, 0.7291, 0.5564], ["O", 0.6878, 0.9645, 0.0332]]}, "run_times": ["r²SCAN and HSE06 on the channel's crystal in our DFT code (4 atoms): 11 s on 16 vCPUs (Intel Xeon).", "melt, quench and vibrations of the glass with PET-MAD, 6 runs (105 atoms): 1,071 to 1,302 s each on 4 vCPUs (Intel Xeon).", "r²SCAN relaxation of the glass in our DFT code, 6 runs (105 atoms): 210 to 512 s each on 16 vCPUs (AMD EPYC, Intel Xeon).", "levels of the glass in our DFT code, once with HSE06 and twice with dielectric-dependent PBE0, 6 runs (105 atoms): 208 to 375 s each on 16 vCPUs (AMD EPYC).", "melt and quench of the insulator on the channel with PET-MAD, 10 runs (292 atoms): 674 to 2,848 s each on 16 vCPUs (AMD EPYC, Intel Xeon).", "r²SCAN relaxation of the stack in our DFT code, 10 runs (382 atoms): 507 to 1,416 s each on 16 vCPUs (AMD EPYC, Intel Xeon)."]}